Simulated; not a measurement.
{"formula": "BaSrMgAs2", "space_group": "Cmc2_1", "property": "lattice thermal conductivity", "of": {"temperature_K": 300}, "method": {"name": "the phonons' Boltzmann equation with three-phonon, four-phonon and isotope scattering, and wave-like tunnelling between branches, on forces from r²SCAN+rVV10", "program": "The DFT code, phono3py 4.13 and FourPhonon 1.3, with our own scripts for the force constants", "known_error": "In our test of r²SCAN near 300 K on 44 crystals that are bonded in three dimensions, it lay typically 13% above single crystals' measured values and 50% above polycrystals', and one in ten was off by a factor of 2."}, "notes": ["The crystal is taken as perfectly ordered, and any mixing of its elements on one kind of site, as in a solid solution, would usually lower the conductivity, and greatly if their masses differ widely.", "The conductivity is a mean over directions, for the perfect lattice as it is at 0 K, whether or not that survives to this temperature.", "The force constants were fitted to the forces in 142 randomly displaced supercells, with Born charges found by perturbation theory with r²SCAN.", "The strongest bonds set the cubic forces' share, which says little of a loosely held atom.", "The carriers' medians are weighted by the heat that each mode carries, and that of the free path needn't be the product of the other two. These medians follow whichever modes still carry the heat, so more scattering can raise them.", "Branches are counted from the lowest at each wavevector.", "The phonons' mesh has 810 wavevectors, and a listed mode's share of the heat is that of all its equivalent wavevectors together. The modes nearest Γ also stand for the longer waves that the mesh misses, so their shares, and those of the lowest frequencies, depend on the mesh.", "Tunnelling between branches is in the conductivity, and is left out of the shares of the heat and of the medians.", "An element's sites are numbered in the order in which the structure lists them.", "Wavevectors q are in the reciprocal axes of the conventional cell. After ≡ comes the shortest equivalent one.", "The remaining notes are on the crystal's structure and ground state.", "The gap in r²SCAN+rVV10 is typically 20 to 30% too narrow, by our tests."], "structure": {"cell": {"a": 4.53, "b": 17.522, "c": 7.593}, "sites": [["Ba", "4a", 0, 0.2026, 0], ["Sr", "4a", 0, 0.0322, 0.3169], ["Mg", "4a", 0, 0.4079, 0.1643], ["As", "4a", 0, 0.1644, 0.5801], ["As", "4a", 0, 0.4435, 0.522]], "relaxed_in": "r²SCAN+rVV10", "starting_structure": "a calculated one, made by putting other elements into a structure from the Materials Project or the Crystallography Open Database and relaxing it with the learned potential PET-OMat"}, "values": {"conductivity_W_per_m_K": 2.5, "conductivity_by_axis_W_per_m_K": {"a": 3.3, "b": 1.8, "c": 2.5}, "isotopically_pure_conductivity_W_per_m_K": 2.5, "conductivity_in_100_nm_grains_W_per_m_K": 1.7, "conductivity_by_axis_within_one_100_nm_grain_W_per_m_K": {"a": 2.3, "b": 1.1, "c": 1.8}, "frequency_below_which_heat_is_carried_in_100_nm_grains_cm-1": {"50%": 50, "90%": 111}, "percent_of_heat_by_the_lowest_three_branches_in_100_nm_grains": 63, "lattice_thermal_diffusivity_mm2_per_s": 1.9, "isochoric_heat_capacity_MJ_per_m3_K": 1.32, "heat_carriers": {"median_free_path_nm": 32, "median_speed_km_per_s": 2.0, "median_lifetime_ps": 13, "percent_of_heat_capacity_that_carries_half_the_heat": 1.1}, "frequency_below_which_heat_is_carried_cm-1": {"50%": 39, "90%": 99}, "percent_of_heat_by_frequency_cm-1": {"0 to 20": 19, "20 to 40": 34, "40 to 60": 18, "60 to 80": 12, "80 to 100": 7, "100 to 120": 4, "120 to 140": 2, "over 140": 3}, "percent_of_heat_by_branch": {"1": 26, "2": 22, "3": 26, "4": 3, "5": 3, "6": 2, "7 to 30": 17}, "modes_that_carry_the_most_heat": [{"branch": 3, "at": "q = (1/15, 0, 0)", "equivalent_wavevectors": 2, "frequency_cm-1": 22, "speed_km_per_s": 4.4, "lifetime_ps": 79, "percent_of_heat": 3.5}, {"branch": 3, "at": "q = (0, 0, 1/9)", "equivalent_wavevectors": 2, "frequency_cm-1": 17, "speed_km_per_s": 3.2, "lifetime_ps": 120, "percent_of_heat": 2.8}, {"branch": 1, "at": "q = (1/15, 0, 1/9)", "equivalent_wavevectors": 4, "frequency_cm-1": 15, "speed_km_per_s": 2.0, "lifetime_ps": 170, "percent_of_heat": 2.8}, {"branch": 3, "at": "q = (0, 1/3, 1/9)", "equivalent_wavevectors": 4, "frequency_cm-1": 32, "speed_km_per_s": 3.8, "lifetime_ps": 36, "percent_of_heat": 2.5}, {"branch": 2, "at": "q = (1/15, 1/3, 1/9)", "equivalent_wavevectors": 8, "frequency_cm-1": 23, "speed_km_per_s": 2.4, "lifetime_ps": 51, "percent_of_heat": 2.5}, {"branch": 3, "at": "q = (0, 1/3, 0)", "equivalent_wavevectors": 2, "frequency_cm-1": 26, "speed_km_per_s": 4.0, "lifetime_ps": 41, "percent_of_heat": 2.1}, {"branch": 3, "at": "q = (1/15, 0, 1/9)", "equivalent_wavevectors": 4, "frequency_cm-1": 29, "speed_km_per_s": 4.1, "lifetime_ps": 26, "percent_of_heat": 1.8}, {"branch": 1, "at": "q = (1/15, 1/3, 0)", "equivalent_wavevectors": 4, "frequency_cm-1": 19, "speed_km_per_s": 2.4, "lifetime_ps": 67, "percent_of_heat": 1.8}], "heat_capacity_weighted_anharmonic_linewidth_percent_of_frequency": 1.4, "cubic_forces_at_classical_thermal_displacements_percent_of_harmonic": 18, "four_phonon_percent_of_heat_carrying_phonons_scattering": 4, "tunnelling_percent_of_conductivity": 4}, "ground_state": {"method": "r²SCAN+rVV10", "program": "dft", "energy_above_hull_meV_per_atom": 0, "magnetic_order": "none"}, "notes_on_the_results": {"notes": ["The conductivity would be 5% higher without four-phonon scattering, and 1% lower in the relaxation-time approximation.", "Our own correction for the longest sound waves, which phono3py's mesh samples poorly, gives 12% of the conductivity.", "The grains' walls are taken to scatter every phonon. The conductivity in grains includes 0.09 W/(m K) of tunnelling, which was calculated again with the walls' scattering added to the modes' widths. The values by axis within one grain include tunnelling.", "Tunnelling isn't calculated again for the mean values without four-phonon scattering and with one isotope of each element, but is held at 0.09 W/(m K).", "By the fitted force constants, the lowest optical mode at Γ is 64 cm⁻¹, moving the atoms mostly along a, with 92% of its kinetic energy on Ba; and the lowest mode of the waves that double the cell, at q = (1, 0, 1/2) ≡ (0, 1, 1/2), is 33 cm⁻¹, with 56% of its kinetic energy on Ba, 28% on As (21% on As1) and 13% on Sr. Under 40 cm⁻¹ the fit can be off by tens of cm⁻¹, and can hide a weak instability. A mode can be low because its atoms are heavy, so these shares needn't show which atom is held most loosely.", "A separate calculation of its harmonic spectrum, by frozen waves, found no imaginary mode at its own wavevectors."]}, "run_times": {"this_property": ["Drawing of randomly displaced supercells: 1 s on 4 vCPUs (AMD EPYC).", "r²SCAN+rVV10 single point, 146 runs: from 6 s (40 atoms, 4 k-points) to 20 s (50 atoms, 8 k-points) on 16 vCPUs (AMD EPYC), summing to 29 min.", "r²SCAN DFPT permittivity and Born charges with their ground state (10 atoms, 80 k-points, 270-point k-mesh for the density and further k-points of its own for the field's response): 17 min on 4 vCPUs (AMD EPYC 7R43).", "phono3py and FourPhonon, phonon Boltzmann transport with three-phonon scattering and randomly sampled four-phonon processes, after a fit of force constants to given forces (10 atoms, 810 three-phonon q-points): 4.0 min on 16 vCPUs (Intel Xeon).", "Together these used 9.9 vCPU-hours."]}}